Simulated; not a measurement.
{"formula": "YAu2Zn4", "space_group": "P4_2/mnm", "property": "plasma frequency and Fermi velocity", "method": {"name": "r²SCAN", "program": "The DFT code and BoltzTraP2 26.3.1", "known_error": "In our tests on 28 metals, its plasma frequencies missed the measured ones by 13% in the median and were mostly too high, most of all in the magnets Fe and FeSn, at 1.7 and 2.6 times the measured."}, "notes": ["BoltzTraP2 interpolated the bands from 567 irreducible k-points. The sums over the Fermi surface are at 300 K, without spin–orbit coupling. The plasma frequency is Drude's, unscreened. All electrons are taken to have one mean free path λ, which isn't calculated. Correlations that make electrons heavier are left out."], "values": {"plasma_frequency_eV": 4.62, "rms_fermi_velocity_1e5_m_per_s": 6.59, "resistivity_times_mean_free_path_1e-16_ohm_m2": 17.3, "lowest_plasma_frequency_eV": 4.32, "highest_plasma_frequency_eV": 5.15, "resistivity_times_mean_free_path_along_best_axis_1e-16_ohm_m2": 15.0, "resistivity_times_mean_free_path_along_worst_axis_1e-16_ohm_m2": 18.7}, "structure": {"cell": {"a": 7.6, "c": 4.263}, "sites": [["Y", "2a", 0, 0, 0], ["Au", "4f", 0.2915, 0.2915, 0], ["Zn", "8i", 0.1455, 0.5971, 0]], "relaxed_in": "r²SCAN", "starting_structure": "a calculated one from the Alexandria database"}, "ground_state": {"method": "r²SCAN", "program": "dft", "energy_above_hull_meV_per_atom": 19, "magnetic_order": "none"}, "notes_on_the_results": {"notes": ["The plasma frequency is 4.32 eV in the ab plane and 5.15 along c, with a root mean square of 4.62. On their own k-mesh, these sums have 0.33 states per eV and atom at the Fermi level.", "The resistivity times λ is 18.7 × 10⁻¹⁶ Ω m² in the ab plane and 15.0 along c, with a harmonic mean of 17.3."]}, "run_times": {"this_property": ["r²SCAN single point with band energies (14 atoms, 180 k-points, bands at 42 k-points): 28 s on 4 vCPUs (AMD EPYC).", "r²SCAN single point with band energies, 6 runs (14 atoms, 180 k-points): from 13 s (bands at 96 k-points) to 30 s (bands at 320 k-points) on 16 vCPUs (AMD EPYC), summing to 2.1 min.", "BoltzTraP2, band interpolation and Boltzmann transport, 4 runs (14 atoms): from 5 s (7 bands, 42 irreducible k-points) to 12 s (8 bands, 567 irreducible k-points) on 4 vCPUs (Intel Xeon), summing to 31 s.", "Together these used 38 vCPU-minutes."]}}